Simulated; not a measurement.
{"material": "amorphous Sb₅₂Sn₁₂Te₃₆", "nominal_atomic_percent": {"Sb": 52.0, "Sn": 12.0, "Te": 36.0}, "how_its_cells_were_made": "A learned potential (a NEP) cooled 6 melts of about 100 atoms (starting temperature 1200 K) at 0.7 to 6.3 K/ps, under 0.3 GPa, and another, PET-MAD, annealed them. VASP, in r²SCAN+rVV10 without spin, then relaxed each glass's atoms and volume at 0 K. The melts were cooled under a load, which was chosen to bring six trial glasses near their measured densities. So fast a quench leaves more disorder than a real glass has, and the composition may really crystallise or unmix.", "remarks": ["Some of these results are doubtful; see the notes after them."], "cell": "Number 4 of 5. One cell's values scatter about the glass's.", "atoms_in_the_cell": {"Sb": 52, "Sn": 12, "Te": 36}, "structure": {"method": "A learned potential's quench, last relaxed in r²SCAN+rVV10 by our DFT code.", "cubic_cell_side_angstrom": 14.98, "positions_angstrom": {"Sb": [[9.02, 3.68, 0.54], [12.55, 11.48, 9.37], [9.7, 7.91, 2.06], [6.15, 8.35, 4.44], [10.37, 10.26, 11.09], [5.87, 3.16, 12.85], [10.22, 6.62, 5.8], [13.81, 11.31, 0.61], [14.18, 9.22, 10.04], [10.89, 1.52, 9.51], [7.41, 2.68, 8.64], [10.58, 7.35, 10.47], [10.03, 0.95, 0.48], [3.19, 2.42, 13.68], [5.44, 2.31, 6.41], [5.41, 4.15, 10.15], [11.42, 5.86, 3.31], [3.27, 1.3, 2.22], [6.48, 5.77, 5.79], [3.45, 11.23, 2.28], [12.23, 7.72, 7.53], [2.42, 13.81, 5.39], [5.54, 9.92, 6.87], [1.2, 8.82, 7.99], [3.09, 4.62, 8.18], [13.17, 3.35, 12.39], [2.77, 7.62, 11.61], [4.53, 5.15, 3.54], [8.35, 6.64, 8.64], [3.11, 5.26, 0.82], [4.3, 14.76, 7.49], [3.16, 8.2, 1.74], [13.74, 7.32, 2.13], [2.8, 7.25, 4.63], [11.5, 10.42, 6.91], [8.72, 0.39, 12.84], [13.75, 11.01, 5.16], [13.74, 3.77, 4.29], [14.63, 7.67, 5.81], [1.34, 10.18, 11.79], [8.18, 9.36, 7.78], [11.97, 6.82, 14.71], [13.2, 4.61, 8.45], [1.09, 6.16, 13.52], [13.72, 2.06, 9.73], [1.22, 6.37, 9.57], [6.47, 6.76, 10.79], [0.33, 4.94, 6.4], [1.69, 13.92, 14.72], [8.76, 6.47, 12.63], [13.4, 6.29, 12.2], [4.34, 6.96, 7.18]], "Sn": [[9.79, 10.68, 0.23], [0.91, 14.22, 10.08], [13.26, 0.15, 6.81], [11.04, 1.97, 4.45], [5.71, 13.14, 0.1], [8.56, 13.29, 8.44], [5.78, 8.7, 0.19], [9.06, 12.74, 4.22], [13.4, 0.08, 2.5], [12.82, 0.15, 13.58], [6.89, 1.41, 3.89], [5.13, 12.56, 11.46]], "Te": [[8.07, 14.43, 1.86], [4.75, 14.22, 3.47], [5.04, 5.75, 13.69], [7.5, 10.99, 10.02], [6.8, 0.22, 9.93], [0.19, 4.64, 2.04], [0.19, 1.3, 0.21], [10.92, 3.81, 6.87], [0.94, 8.92, 0.17], [8.07, 12.61, 13.38], [12.29, 9.98, 2.82], [2.21, 1.33, 8.55], [4.11, 10.88, 13.6], [3.18, 14.95, 12.29], [2.96, 3.06, 4.53], [6.69, 12.5, 6.16], [7.31, 6.56, 1.64], [10.36, 3.38, 11.55], [8.98, 0.33, 5.78], [1.48, 3.74, 11.86], [0.16, 12.99, 7.36], [5.58, 2.67, 1.47], [8.93, 9.21, 4.54], [2.78, 11.81, 9.81], [6.34, 10.95, 2.04], [12.11, 13.31, 4.78], [12.02, 9.72, 13.51], [0.43, 12.92, 2.48], [7.96, 9.1, 13.27], [10.79, 14.15, 11.28], [14.66, 12.87, 12.99], [11.68, 13.23, 0.64], [0.12, 1.26, 4.81], [11.81, 3.93, 0.47], [8.83, 3.65, 3.48], [2.86, 10.97, 5.01]]}}, "density": {"method": "The volume that VASP's r²SCAN+rVV10 gave after the learned potential's quench.", "known_error": "It was about 4% under the measured density in 32 chalcogenide glasses and films.", "g_per_cm3": 6.1}, "thermal_conductivity": {"method": "Calculated by the harmonic theory of Allen and Feldman, in r²SCAN+rVV10 without spin, by our plane-wave PAW DFT code. That relaxed the cell's atoms again at its volume, to 0.003 eV/Å, and found its force constants by perturbation theory, at 300 eV and Γ. They were interpolated to 4×4×4 wavevectors. The long-ranged forces of the Born charges are left out in this cell, where the filled and empty levels at that k-point, which may be a defect's, lie within 0.5 eV, and the levels there are smeared by 0.05 eV. A mode's diffusivity sums its couplings to the others by the heat flux, and we gave that sum's delta function a Gaussian's standard deviation of 0.28 meV, which is four spacings of the lower half of the modes. The modes have Bose–Einstein statistics, and the structure is frozen at every temperature. Anharmonicity, the long free paths of sound waves, any electrons' heat and a film's interfaces are left out.", "known_error": "It usually reads low, and it failed its check on changes. For about 35 chalcogenide glasses and films at room temperature, it gave a median of about 0.75 of the measured value, and 0.6 to 1.15 for eight in ten. Most bulk selenides read about 0.7, as did Ge₂Sb₂Te₅, the best-measured film, while one laboratory's films and two Te-rich glasses mostly read high. It followed the changes among bulk Ge–Ga–Se glasses, but among like tellurides it did worse than assuming none. Other temperatures are unchecked, and many such glasses soften or crystallise below 600 K.", "at_300_k_w_per_m_k": 0.177, "along_x_y_and_z_at_300_k_w_per_m_k": [0.171, 0.184, 0.176], "by_temperature_w_per_m_k": {"100 K": 0.166, "150 K": 0.172, "200 K": 0.175, "250 K": 0.176, "300 K": 0.177, "400 K": 0.178, "500 K": 0.178, "600 K": 0.178}}, "notes_on_the_results": {"remarks": ["3 of the 6 melts showed Bragg peaks at first, and ended amorphous only when cooled again, faster.", "1 of the 6 melts ended with crystallites or stacked layers, and is left out."]}, "run_times": ["r²SCAN+rVV10 relaxation, perturbation theory and Allen–Feldman sums in our DFT code (100 atoms): 3,114 s on 16 vCPUs (AMD EPYC)."]}